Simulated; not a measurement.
{"material": "amorphous Si₂Ta₂O₉ on monolayer MoTe₂", "family": "amorphous insulators on monolayer channels", "design": {"channel": "MoTe2", "host": "Si", "guest": "Ta", "share": 0.5, "nitrogen": 0}, "what": "one periodic stack of amorphous Si₂Ta₂O₉ and monolayer MoTe₂, with two interfaces", "formula": "Mo12Ta22H8O103Si22Te24", "method": "A stack is periodic, with one perfect trigonal prismatic sheet of 12 formula units between the two faces of a film of the insulator. The film was melted and quenched alone by the learned potential PET-MAD, with every mass set to 25 u, and four hydrogens on each face, which extra anions balance (two H₂O in an oxide). Restraints kept it within 21 Å, the anions apart, and each hydrogen on an anion near its face. That potential, with D3's dispersion, laid the sheet on the film and set the stack's height. Then r²SCAN+rVV10 relaxed its atoms for up to about eight steps at Γ, and r²SCAN at one other k-point lined up the sheet and the film's middle by the potentials at their atoms. The insulator's edges are medians over 6 cells of the glass alone, which PET-MAD quenched and r²SCAN relaxed. They are from PBE0 with 1/ε∞ of exact exchange, in one snapshot of PET-MAD's zero-point and 300 K vibrations. The sheet is cut from the 2H crystal, as r²SCAN+rVV10 relaxes that. Its edges are the free sheet's in HSE06, each moved as spin–orbit coupling moves r²SCAN's. The code is our DFT code, but for the crystal, the spin–orbit shifts and the glass's ε∞, which are VASP's.", "check_against_measurements": {"summary": "This method failed its check, against 20 barriers for holes by photoemission on MoS₂ and WS₂ of one or more layers. A change of insulator was 1.31 eV off (root mean square), where 0.5 was allowed and predicting no change gives 1.28. The values were 1.0 eV off, and the worst, one each of TiO₂ and ZnO, 2.5 eV. Three changes of channel on silica were 0.95 eV off, against 0.57. Six conduction edges by internal photoemission were from 0.4 eV too low to 1.4 eV too high. These figures are from before hydrogen was tethered to the anions in the melt. The channel's gap, which the barrier for electrons subtracts, is unchecked, as are the density, the permittivity and the bonds.", "properties": {}}, "caveats": ["The barriers rest on the dipoles of the film's faces, which the potential and the assumed amount of hydrogen set, and the standard errors leave that out. The potential feels no long-range field, and nothing keeps a film unpolarised. So a stack's barriers are for the film's middle, between faces whose own can differ by 2 eV. An insulator that is grown on a sheet may meet it quite differently, and its screening of the sheet's gap isn't included.", "A stack has a gap if r²SCAN gives it over 0.3 eV at its one k-point. The others are averaged in, and the mean is unsound if they are the majority.", "By our own rule, a cell is partly crystallised if its cations' strongest Bragg peak is over half a perfect crystal's. Glassy ones have 0.15 to 0.4 of it, and some lie between.", "The hybrid's gaps of these glasses can miss those of real films by about 2 eV either way. Silica's is 9.9 eV against a measured 8.9 (Afanas'ev and Stesmans, 2000).", "The quick quench leaves defects in some films, such as molecules of water, or silicon with under four anions."], "against_photoemission": "This very pair wasn't compared. In the check's SiO₂ on multilayer MoTe₂, the insulator's conduction edge over the channel's valence edge is 0.28 eV below one group's measured value. This design may miss by another amount.", "this_stack": {"electron_barrier_ev": 1.116, "hole_barrier_ev": 4.269, "r2scan_gap_at_one_k_point_ev": 1.429}, "mean_of_all_stacks": {"electron_barrier_ev": 0.762, "hole_barrier_ev": 4.623, "percent_with_a_gap": 93.75}, "partly_crystallised": false, "strongest_bragg_peak_of_the_cations": 0.214, "closest_pair_across_without_hydrogen": {"atoms": "Te–O", "angstrom": 3.03}, "hydrogens_on_no_anion": 0, "quench_ps": 13.8, "structure_from_learned_potential": {"lattice_angstrom": [[12.271, 0.0, 0.0], [-6.135, 10.627, 0.0], [0.0, 0.0, 27.387]], "sites_fractional": [["Mo", 0.1652, 0.6532, 0.0648], ["Te", 0.8316, 0.3212, 0.9988], ["Te", 0.8332, 0.3196, 0.1301], ["Mo", 0.3331, 0.9881, 0.0652], ["Te", 0.9976, 0.6536, 0.0002], ["Te", 0.9995, 0.6538, 0.1312], ["Mo", 0.1664, 0.1535, 0.0644], ["Te", 0.8322, 0.8188, 0.9993], ["Te", 0.8329, 0.8218, 0.1305], ["Mo", 0.3324, 0.4856, 0.0652], ["Te", 0.9994, 0.1527, 0.9981], ["Te", 0.999, 0.154, 0.1287], ["Mo", 0.4996, 0.8203, 0.0652], ["Te", 0.1669, 0.487, 0.9993], ["Te", 0.1643, 0.4848, 0.1295], ["Mo", 0.499, 0.3201, 0.0653], ["Te", 0.1659, 0.986, 0.9994], ["Te", 0.1662, 0.9878, 0.1309], ["Mo", 0.6661, 0.6537, 0.0656], ["Te", 0.3332, 0.32, 0.9991], ["Te", 0.3317, 0.3192, 0.1308], ["Mo", 0.8319, 0.9867, 0.0638], ["Te", 0.4995, 0.6531, 0.0001], ["Te", 0.4985, 0.6528, 0.1309], ["Mo", 0.6655, 0.1539, 0.0642], ["Te", 0.3334, 0.8211, 0.0001], ["Te", 0.3319, 0.8196, 0.1304], ["Mo", 0.8326, 0.4873, 0.0656], ["Te", 0.4985, 0.1538, 0.9989], ["Te", 0.5001, 0.1542, 0.1306], ["Mo", 0.9993, 0.8207, 0.0654], ["Te", 0.6659, 0.4869, 1.0], ["Te", 0.666, 0.4868, 0.1313], ["Mo", 0.9985, 0.3196, 0.0635], ["Te", 0.6646, 0.9862, 0.9987], ["Te", 0.6664, 0.9876, 0.1298], ["O", 0.2856, 0.5468, 0.6551], ["O", 0.8028, 0.7509, 0.5444], ["O", 0.1519, 0.6488, 0.9125], ["O", 0.5904, 0.714, 0.881], ["O", 0.9143, 0.306, 0.3973], ["Si", 0.1323, 0.3504, 0.5094], ["O", 0.3993, 0.8897, 0.608], ["Si", 0.021, 0.2093, 0.8073], ["O", 0.5127, 0.7642, 0.5987], ["O", 0.9406, 0.9661, 0.6097], ["O", 0.3135, 0.4311, 0.271], ["Ta", 0.0555, 0.5871, 0.7512], ["Ta", 0.7183, 0.9466, 0.4248], ["O", 0.2704, 0.0493, 0.8096], ["O", 0.6002, 0.4116, 0.5763], ["O", 0.4779, 0.5337, 0.6131], ["Si", 0.5018, 0.4618, 0.569], ["O", 0.372, 0.343, 0.5496], ["Si", 0.2944, 0.8185, 0.3118], ["O", 0.191, 0.1328, 0.6209], ["O", 0.9162, 0.4422, 0.7736], ["O", 0.3866, 0.4907, 0.3553], ["O", 0.766, 0.6442, 0.6896], ["O", 0.5547, 0.5674, 0.5253], ["O", 0.9833, 0.5318, 0.5313], ["O", 0.7403, 0.1329, 0.6956], ["O", 0.455, 0.2394, 0.7585], ["O", 0.4547, 0.1919, 0.6294], ["O", 0.2058, 0.7477, 0.7191], ["Ta", 0.2389, 0.7427, 0.8636], ["O", 0.1068, 0.4187, 0.3378], ["Si", 0.6245, 0.5393, 0.7071], ["Ta", 0.5753, 0.0632, 0.3554], ["O", 0.299, 0.8558, 0.2545], ["O", 0.9494, 0.7338, 0.6237], ["O", 0.1022, 0.15, 0.7834], ["Si", 0.606, 0.3249, 0.7531], ["O", 0.1923, 0.6994, 0.5745], ["O", 0.7161, 0.4456, 0.2969], ["Ta", 0.0773, 0.0922, 0.299], ["Si", 0.8707, 0.6213, 0.6627], ["O", 0.7853, 0.3238, 0.467], ["O", 0.6536, 0.0484, 0.2943], ["O", 0.9046, 0.2074, 0.7771], ["O", 0.6483, 0.0014, 0.6123], ["O", 0.6128, 0.8091, 0.3774], ["O", 0.9385, 0.6733, 0.2875], ["O", 0.675, 0.8196, 0.476], ["O", 0.8909, 0.4751, 0.2353], ["O", 0.578, 0.1583, 0.4162], ["O", 0.3823, 0.9998, 0.6922], ["Ta", 0.1881, 0.9724, 0.491], ["O", 0.9657, 0.624, 0.7046], ["O", 0.5772, 0.2053, 0.3255], ["Ta", 0.2769, 0.1811, 0.7704], ["O", 0.1085, 0.2742, 0.6616], ["O", 0.564, 0.4201, 0.6708], ["Si", 0.9549, 0.3647, 0.3443], ["Si", 0.366, 0.0071, 0.8311], ["Si", 0.8035, 0.0988, 0.3092], ["O", 0.8291, 0.0769, 0.2424], ["O", 0.8807, 0.2524, 0.3053], ["O", 0.8587, 0.7349, 0.4538], ["O", 0.0739, 0.1358, 0.2385], ["O", 0.2327, 0.0957, 0.7105], ["Ta", 0.4917, 0.0281, 0.4728], ["Si", 0.3535, 0.3719, 0.3175], ["Ta", 0.4576, 0.6498, 0.6537], ["O", 0.2263, 0.2331, 0.327], ["Ta", 0.9264, 0.613, 0.4865], ["O", 0.0936, 0.245, 0.5533], ["O", 0.4533, 0.7833, 0.697], ["O", 0.9606, 0.1406, 0.8592], ["Ta", 0.5576, 0.6372, 0.3669], ["O", 0.7466, 0.0671, 0.3682], ["Ta", 0.9587, 0.8424, 0.5732], ["Si", 0.1057, 0.5518, 0.5604], ["O", 0.3105, 0.6932, 0.3166], ["O", 0.2864, 0.9116, 0.8768], ["O", 0.7952, 0.1069, 0.4597], ["Si", 0.2643, 0.8492, 0.5844], ["Ta", 0.8123, 0.2705, 0.7418], ["O", 0.1241, 0.6747, 0.8112], ["O", 0.1801, 0.491, 0.5317], ["O", 0.2864, 0.9301, 0.5355], ["Ta", 0.042, 0.148, 0.6097], ["O", 0.3458, 0.5113, 0.8858], ["O", 0.9304, 0.4787, 0.3318], ["O", 0.3939, 0.742, 0.8656], ["Si", 0.7505, 0.1351, 0.6353], ["O", 0.6774, 0.266, 0.7867], ["O", 0.3297, 0.3006, 0.8326], ["O", 0.8031, 0.4897, 0.6341], ["O", 0.4119, 0.933, 0.3412], ["O", 0.033, 0.7771, 0.5195], ["Ta", 0.6889, 0.6753, 0.4864], ["O", 0.7118, 0.2372, 0.6156], ["Si", 0.4485, 0.6482, 0.8602], ["O", 0.1486, 0.511, 0.7316], ["Si", 0.0308, 0.7964, 0.3195], ["O", 0.003, 0.3123, 0.4816], ["O", 0.5546, 0.9534, 0.424], ["O", 0.5437, 0.612, 0.7048], ["Ta", 0.2304, 0.5225, 0.2932], ["O", 0.4978, 0.1134, 0.8521], ["Si", 0.867, 0.5195, 0.2884], ["O", 0.1277, 0.3603, 0.8165], ["O", 0.0861, 0.9918, 0.5394], ["Ta", 0.3693, 0.8639, 0.7236], ["O", 0.3812, 0.9101, 0.7924], ["O", 0.6122, 0.6018, 0.4252], ["O", 0.5451, 0.1871, 0.5014], ["O", 0.8881, 0.1566, 0.6187], ["O", 0.3323, 0.9748, 0.4497], ["Si", 0.6014, 0.349, 0.3318], ["O", 0.4727, 0.3497, 0.3155], ["O", 0.2732, 0.1469, 0.487], ["Ta", 0.6382, 0.3397, 0.6318], ["O", 0.636, 0.4726, 0.7585], ["Ta", 0.1055, 0.4232, 0.6689], ["O", 0.1457, 0.5267, 0.2428], ["O", 0.9362, 0.3576, 0.6913], ["O", 0.1604, 0.7955, 0.3317], ["O", 0.8663, 0.9319, 0.412], ["O", 0.0802, 0.9344, 0.4361], ["O", 0.4756, 0.3459, 0.4637], ["Si", 0.871, 0.2616, 0.4529], ["Si", 0.3432, 0.2986, 0.4929], ["Si", 0.5253, 0.8997, 0.5837], ["O", 0.6387, 0.3859, 0.3888], ["O", 0.2418, 0.3446, 0.4771], ["O", 0.0617, 0.4748, 0.6117], ["O", 0.074, 0.9356, 0.2948], ["O", 0.6778, 0.3131, 0.7037], ["O", 0.9182, 0.0619, 0.3195], ["Ta", 0.6289, 0.3322, 0.4555], ["Si", 0.9382, 0.8511, 0.416], ["O", 0.2014, 0.9087, 0.6209], ["O", 0.6501, 0.6352, 0.3197], ["Ta", 0.295, 0.0758, 0.6498], ["O", 0.0014, 0.6146, 0.4331], ["O", 0.5233, 0.9389, 0.5262], ["O", 0.9466, 0.792, 0.3652], ["O", 0.4326, 0.5929, 0.8055], ["O", 0.3047, 0.3551, 0.7447], ["Ta", 0.3004, 0.4172, 0.8044], ["O", 0.7366, 0.507, 0.4827], ["H", 0.9773, 0.4937, 0.2314], ["H", 0.919, 0.1101, 0.2337], ["H", 0.3679, 0.8635, 0.2353], ["H", 0.7925, 0.1139, 0.2215], ["H", 0.6452, 0.6899, 0.8653], ["H", 0.0049, 0.1041, 0.8748], ["H", 0.5672, 0.1686, 0.8303], ["H", 0.2922, 0.5045, 0.9129]]}, "structure_after_r2scan": {"lattice_angstrom": [[12.271, 0.0, 0.0], [-6.135, 10.627, 0.0], [0.0, 0.0, 27.387]], "sites_fractional": [["Mo", 0.1036, 0.6269, 0.0669], ["Te", 0.7685, 0.2945, 0.0015], ["Te", 0.7712, 0.2928, 0.1332], ["Mo", 0.2703, 0.9616, 0.0681], ["Te", 0.9341, 0.6267, 0.0029], ["Te", 0.938, 0.629, 0.1331], ["Mo", 0.1059, 0.1264, 0.0675], ["Te", 0.7696, 0.7922, 0.002], ["Te", 0.7712, 0.7951, 0.1338], ["Mo", 0.268, 0.4586, 0.068], ["Te", 0.9379, 0.1262, 0.0016], ["Te", 0.9376, 0.1284, 0.1307], ["Mo", 0.4402, 0.7963, 0.0687], ["Te", 0.1047, 0.4619, 0.0006], ["Te", 0.1009, 0.4589, 0.1324], ["Mo", 0.4386, 0.2959, 0.0684], ["Te", 0.1046, 0.9599, 0.0016], ["Te", 0.1044, 0.9612, 0.1343], ["Mo", 0.6048, 0.6262, 0.0687], ["Te", 0.2716, 0.2938, 0.0024], ["Te", 0.2702, 0.2936, 0.134], ["Mo", 0.7687, 0.959, 0.067], ["Te", 0.4372, 0.6274, 0.0041], ["Te", 0.4358, 0.6257, 0.1338], ["Mo", 0.6045, 0.1266, 0.0675], ["Te", 0.2742, 0.7964, 0.0034], ["Te", 0.2697, 0.7929, 0.1327], ["Mo", 0.7687, 0.4597, 0.0686], ["Te", 0.4374, 0.1283, 0.0025], ["Te", 0.4383, 0.1278, 0.1336], ["Mo", 0.9379, 0.7962, 0.0679], ["Te", 0.6044, 0.461, 0.0024], ["Te", 0.6042, 0.4606, 0.1351], ["Mo", 0.9368, 0.2952, 0.0659], ["Te", 0.6035, 0.9605, 0.0013], ["Te", 0.6063, 0.9625, 0.134], ["O", 0.309, 0.5522, 0.6564], ["O", 0.8361, 0.7569, 0.5443], ["O", 0.0972, 0.6747, 0.9135], ["O", 0.5758, 0.7406, 0.8812], ["O", 0.9109, 0.3099, 0.3975], ["Si", 0.1509, 0.3634, 0.5062], ["O", 0.421, 0.9035, 0.6059], ["Si", 0.0317, 0.1991, 0.8042], ["O", 0.527, 0.768, 0.5969], ["O", 0.9683, 0.9732, 0.6096], ["O", 0.33, 0.4441, 0.2765], ["Ta", 0.0732, 0.5874, 0.7495], ["Ta", 0.7259, 0.9531, 0.4282], ["O", 0.2906, 0.05, 0.8001], ["O", 0.6187, 0.4165, 0.5734], ["O", 0.5013, 0.5409, 0.6131], ["Si", 0.5222, 0.4698, 0.5681], ["O", 0.3897, 0.3547, 0.5486], ["Si", 0.3043, 0.8261, 0.3142], ["O", 0.2179, 0.1475, 0.6147], ["O", 0.9325, 0.4395, 0.7702], ["O", 0.396, 0.4905, 0.3632], ["O", 0.7902, 0.6537, 0.6857], ["O", 0.5785, 0.5791, 0.5261], ["O", 0.0038, 0.5505, 0.5321], ["O", 0.7615, 0.1378, 0.6912], ["O", 0.476, 0.2511, 0.7537], ["O", 0.479, 0.2005, 0.6275], ["O", 0.2254, 0.7418, 0.7163], ["Ta", 0.215, 0.737, 0.87], ["O", 0.1134, 0.4204, 0.341], ["Si", 0.65, 0.5481, 0.7043], ["Ta", 0.5846, 0.0686, 0.3585], ["O", 0.3134, 0.8665, 0.2574], ["O", 0.981, 0.7422, 0.6224], ["O", 0.1193, 0.1493, 0.7788], ["Si", 0.6269, 0.3311, 0.749], ["O", 0.2225, 0.7179, 0.5673], ["O", 0.7268, 0.4532, 0.2992], ["Ta", 0.0884, 0.1005, 0.2989], ["Si", 0.8955, 0.6293, 0.66], ["O", 0.8006, 0.3318, 0.4728], ["O", 0.6599, 0.0519, 0.298], ["O", 0.9215, 0.2047, 0.7721], ["O", 0.6696, 0.0054, 0.61], ["O", 0.615, 0.8127, 0.3835], ["O", 0.9489, 0.6789, 0.2873], ["O", 0.6974, 0.8293, 0.4796], ["O", 0.897, 0.4738, 0.2371], ["O", 0.5923, 0.169, 0.4208], ["O", 0.3849, 0.997, 0.688], ["Ta", 0.205, 0.9847, 0.485], ["O", 0.9834, 0.6258, 0.7035], ["O", 0.5877, 0.2115, 0.3292], ["Ta", 0.2969, 0.1894, 0.7669], ["O", 0.1291, 0.2809, 0.6568], ["O", 0.5902, 0.4298, 0.6675], ["Si", 0.9618, 0.3691, 0.345], ["Si", 0.381, 0.005, 0.8254], ["Si", 0.8126, 0.1028, 0.3109], ["O", 0.8265, 0.0651, 0.2463], ["O", 0.8864, 0.2564, 0.3062], ["O", 0.8837, 0.7506, 0.4537], ["O", 0.0818, 0.1462, 0.2395], ["O", 0.2553, 0.1144, 0.7042], ["Ta", 0.4952, 0.0348, 0.4764], ["Si", 0.3649, 0.3786, 0.3221], ["Ta", 0.4797, 0.6568, 0.6534], ["O", 0.2379, 0.2389, 0.3287], ["Ta", 0.9478, 0.6283, 0.4851], ["O", 0.1138, 0.2575, 0.5493], ["O", 0.4787, 0.794, 0.694], ["O", 0.9566, 0.1157, 0.8513], ["Ta", 0.5645, 0.6425, 0.3709], ["O", 0.7557, 0.0686, 0.3704], ["Ta", 0.9929, 0.8556, 0.5724], ["Si", 0.1285, 0.5683, 0.5589], ["O", 0.3173, 0.6994, 0.3206], ["O", 0.2949, 0.9141, 0.8702], ["O", 0.8086, 0.1153, 0.4621], ["Si", 0.2921, 0.8672, 0.5775], ["Ta", 0.8307, 0.2718, 0.7391], ["O", 0.1312, 0.6721, 0.8096], ["O", 0.1966, 0.5028, 0.5292], ["O", 0.3269, 0.9523, 0.528], ["Ta", 0.0658, 0.1566, 0.6049], ["O", 0.374, 0.4954, 0.885], ["O", 0.942, 0.4862, 0.3327], ["O", 0.3425, 0.6953, 0.8823], ["Si", 0.7726, 0.1408, 0.6313], ["O", 0.6944, 0.2674, 0.7823], ["O", 0.3448, 0.2982, 0.8292], ["O", 0.8267, 0.4982, 0.6305], ["O", 0.421, 0.9397, 0.3447], ["O", 0.0697, 0.7986, 0.5145], ["Ta", 0.7137, 0.685, 0.4873], ["O", 0.7344, 0.2433, 0.6113], ["Si", 0.4336, 0.643, 0.8655], ["O", 0.1634, 0.5054, 0.7319], ["Si", 0.0407, 0.8047, 0.318], ["O", 0.0222, 0.324, 0.4776], ["O", 0.565, 0.9647, 0.4271], ["O", 0.5682, 0.6201, 0.7043], ["Ta", 0.2389, 0.5284, 0.297], ["O", 0.5103, 0.1128, 0.848], ["Si", 0.8774, 0.525, 0.289], ["O", 0.1351, 0.3475, 0.8191], ["O", 0.1068, 0.0068, 0.5362], ["Ta", 0.3862, 0.8665, 0.7195], ["O", 0.4066, 0.9155, 0.7867], ["O", 0.6369, 0.6152, 0.4261], ["O", 0.5539, 0.1942, 0.5046], ["O", 0.9089, 0.1617, 0.6135], ["O", 0.3432, 0.9907, 0.4434], ["Si", 0.6144, 0.356, 0.3346], ["O", 0.4855, 0.3576, 0.3203], ["O", 0.2877, 0.1605, 0.4842], ["Ta", 0.6634, 0.3481, 0.6285], ["O", 0.6641, 0.4806, 0.7548], ["Ta", 0.1258, 0.4297, 0.667], ["O", 0.1548, 0.5309, 0.2466], ["O", 0.9556, 0.361, 0.6873], ["O", 0.1697, 0.8049, 0.333], ["O", 0.8744, 0.9401, 0.4118], ["O", 0.0954, 0.9543, 0.4318], ["O", 0.4953, 0.3586, 0.4643], ["Si", 0.8831, 0.2692, 0.4542], ["Si", 0.3611, 0.3115, 0.4917], ["Si", 0.5448, 0.9053, 0.5821], ["O", 0.6577, 0.3947, 0.3914], ["O", 0.2641, 0.362, 0.475], ["O", 0.0922, 0.4993, 0.612], ["O", 0.0823, 0.9419, 0.2927], ["O", 0.6979, 0.3171, 0.6995], ["O", 0.9323, 0.0735, 0.322], ["Ta", 0.6456, 0.3389, 0.4575], ["Si", 0.951, 0.8645, 0.4139], ["O", 0.219, 0.9235, 0.6101], ["O", 0.651, 0.6444, 0.321], ["Ta", 0.3174, 0.0874, 0.6454], ["O", 0.0163, 0.6178, 0.4319], ["O", 0.5436, 0.9451, 0.5251], ["O", 0.9556, 0.8011, 0.3637], ["O", 0.4124, 0.6006, 0.8082], ["O", 0.3181, 0.3648, 0.7444], ["Ta", 0.3084, 0.4172, 0.8058], ["O", 0.759, 0.5225, 0.483], ["H", 0.983, 0.492, 0.2318], ["H", 0.9118, 0.0983, 0.2325], ["H", 0.3827, 0.8786, 0.2374], ["H", 0.7706, 0.071, 0.2228], ["H", 0.6442, 0.7335, 0.8676], ["H", 0.0003, 0.0915, 0.8741], ["H", 0.582, 0.1667, 0.8273], ["H", 0.3479, 0.465, 0.9182]]}, "definitions": "The barrier for holes is the channel's valence edge less the insulator's, and that for electrons is the insulator's conduction edge less the channel's. By our own rule, the glass's valence edge passes over one filled level for every 20 anions, which in oxides usually puts it 0.2 to 0.7 eV under the highest, and with nitrogen can put it further. Its conduction edge passes over up to as many empty levels that are spread over fewer than ten atoms.", "run_times": ["r²SCAN and HSE06 on the channel in our DFT code, 2 runs (3 to 12 atoms): 17 to 235 s each on 16 vCPUs (AMD EPYC, Intel Xeon).", "melt, quench and vibrations of the glass with PET-MAD, 6 runs (104 atoms): 1,718 to 2,191 s each on 4 vCPUs (AMD EPYC).", "r²SCAN relaxation of the glass in our DFT code, 6 runs (104 atoms): 182 to 539 s each on 16 vCPUs (AMD EPYC, Intel Xeon).", "levels of the glass in our DFT code, once with HSE06 and twice with dielectric-dependent PBE0, 6 runs (104 atoms): 229 to 577 s each on 16 vCPUs (AMD EPYC, Intel Xeon).", "melt and quench of the film with PET-MAD, 16 runs (155 atoms): 921 to 2,681 s each on 4 vCPUs (AMD EPYC, Intel Xeon).", "relaxation of the sheet on the film with PET-MAD and D3, 16 runs (191 atoms): 321 to 770 s each on 4 vCPUs (AMD EPYC, Intel Xeon).", "r²SCAN+rVV10 relaxation of the stack in our DFT code, 16 runs (191 atoms): 99 to 500 s each on 16 vCPUs (AMD EPYC, Intel Xeon)."]}